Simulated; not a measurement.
{"property": "XPS core-level shifts at a defect", "host": "zinc-blende GaSb", "formula": "GaSb", "space_group": "F-43m", "defect": "a vacancy of Sb", "symbol": "v_Sb(+1)", "charge": 1, "series": ["Core-level shifts of the host's atoms around native defects in zinc-blende GaSb"], "method": "Every value is calculated by DFT, and not measured, in the plane-wave PAW program VASP 6.6.1. The cell has 216 sites, on a lattice from r²SCAN in our DFT code, with one mean-value k-point, a cutoff of 410 eV, a finer grid for the density than usual and the PAW files Ga_GW and Sb_d_GW. The Ga that gets a hole has Ga_d_GW instead, whose d shell is in the valence, both with the hole and without, but not in the relaxation or the table of atoms. The start is the lowest state of this charge in an earlier search of many sites, shapes and spins, in r²SCAN and HSE06. Its relaxation is in the meta-GGA r²SCAN, as a closed shell. That state's bonds, charges and core levels are used to choose at most three atoms, within 5.5 Å of the defect. On that structure, r²SCAN, the screened hybrid HSE06 and the GGA PBEsol give each one's binding energy as the difference of two total energies (ΔSCF), without and with a whole core hole. Its electron leaves the cell, the valence electrons relax, and the atoms and the other core electrons are held. The hole has no spin, and there is no spin–orbit coupling. Such an energy holds a constant of the PAW file, so only its shift is given, from a reference in the same supercell. Our own code aligns each cell with the perfect one by its far atoms' core levels, and takes out the potential of a charged defect's images, as Kumagai and Oba's point charges (Phys. Rev. B 89, 195205) in the crystal's calculated static permittivity. Bader charges are from critic2, with the smooth valence density summed in the whole density's basins, so they can differ from all-electron ones. The warm-ups start from neutral atoms' density, which in a charged cell draws a harmless warning from VASP's mixer (BRMIX).", "definitions": "A positive shift is to a higher binding energy. It's that between two peaks of one sample, with one Fermi level, in the limit of few defects. A defect that moves the Fermi level also moves all the peaks together, which isn't counted. A charged defect's own potential is counted, with no screening by free carriers or by a nearby defect of the other sign. The initial-state part is from the Kohn–Sham core level in the ground state, and the screening part is the rest, which is negative where the electrons screen the hole better than at the reference. The final state is the one that an SCF with a closed shell reached, and there are no satellites, widths or intensities. Few atoms lie beside a dilute defect, so a shift doesn't show that its peak could be seen. A small v is a vacancy.", "lab_check": "This method missed its lab check, whose mark was a mean miss of 25%. On 36 shifts of a host's atom with one or two known bonds changed, r²SCAN's mean miss was 0.63 eV, or 56% of the measured shifts' mean size (59% in HSE06 and 52% in PBEsol). Of the 34 that were measured at 0.3 eV or more, it gave 33 the right sign and 1 almost no shift, but it gave the smaller shift of Si–H in silicon the wrong sign. All are lines of O, C, Si, Ge or As, so no metal's line was checked, and none was measured at a lone defect in a bulk crystal. They are of the same bond at a surface, at an interface or in a film, where its strain, screening and charge differ. Our shift was too large in 13 of the 14 where our defect was charged (mostly O–H), and too small in 15 of the 22 where it was neutral. On 6 shifts between two forms of a guest, mostly in heavily doped or implanted samples, r²SCAN's mean miss was 2.55 eV (89%), with every sign right. Most of that miss is from two shifts in SiO₂ between forms of opposite charge, which it made about 2.5 times too large.", "known_error": "In our tests in r²SCAN, a cell about twice as large moved 35 shifts at 16 charged defects by a mean 0.02 eV (1.5% of their mean size) and at most 0.08, and 12 shifts at 6 neutral ones by a mean 0.04 eV (6%) and at most 0.15, at a deep defect in silicon. A cutoff of 600 eV with harder PAW files for the light elements moved 20 shifts by a mean 0.01 eV (0.7%). Like atoms' core levels in the perfect cells differ by up to 0.04 eV, and mostly by under 0.01, so a shift of under 0.1 eV means little. Searching 61 defects again, with three times the random moves, found a lower state at 7 of their 183 stable charges (4%).", "notes": ["With one k-point, atoms that should be alike beside a deep defect in silicon can differ in their places and shifts, and the most shifted of them is the one given. This host's narrow gap probably gives it the same error."], "lines": [{"line": "Ga 2p", "atom": "Ga4", "which": "the Ga whose bonds the defect changes most, or one of several such, which is on or near a site of its own, 3.2 Å from the nearest part of the defect", "neighbours_in_r²SCAN": "3 Sb at 2.60 to 2.61 Å", "Bader_charge_in_r²SCAN_e": 0.31, "against": "the line of Ga in the perfect crystal", "note": "With the hole the lowest empty level lies only 0.10 eV in r²SCAN and 0.07 eV in PBEsol above the highest filled one, at this k-point, and the far atoms feel only part of the charge that they do of a hole in the perfect crystal (58% in PBEsol). So some charge may have fallen towards that hole, or another final state may lie close by, and this shift is less sure.", "shift_eV": {"r²SCAN": 0.6, "HSE06": 0.71, "PBEsol": 0.52}, "agreement_between_methods": "The three methods agree on the sign. They span 0.19 eV, or 31% of their mean size.", "parts_in_r²SCAN_eV": {"initial_state": 0.68, "screening": -0.08}, "alignment_and_images_included_in_r²SCAN_eV": 0.08, "reference_sites_in_r²SCAN": [{"neighbours": "4 Sb at 2.65 Å", "Bader_charge_e": 0.31}]}, {"line": "Sb 3d", "atom": "Sb11", "which": "of the Sb at and around the defect, the one with the largest initial-state shift, which is on or near a site of its own, 4.4 Å from the nearest part of the defect", "neighbours_in_r²SCAN": "4 Ga at 2.61 to 2.69 Å", "Bader_charge_in_r²SCAN_e": -0.31, "against": "the line of Sb in the perfect crystal", "shift_eV": {"r²SCAN": 0.27, "HSE06": 0.29, "PBEsol": 0.24}, "agreement_between_methods": "The three methods agree on the sign. They span 0.05 eV, or 19% of their mean size.", "parts_in_r²SCAN_eV": {"initial_state": 0.29, "screening": -0.02}, "alignment_and_images_included_in_r²SCAN_eV": 0.07, "reference_sites_in_r²SCAN": [{"neighbours": "4 Ga at 2.65 to 2.66 Å", "Bader_charge_e": -0.31}]}], "structure_in_r²SCAN": {"shape": "A 4-fold site of Sb is empty.", "largest_force_eV_per_Å": 0.03, "triplet_above_the_closed_shell_at_this_structure_and_k_point_eV": 0.78, "primitive_cell_Å": ["3.0663 -3.0663 0.0000", "-3.0662 0.0000 -3.0659", "3.0663 3.0663 0.0000"], "supercell_matrix": [[3, 6, 3], [3, 0, 3], [3, 0, -3]], "nearest_image_Å": 18.4}, "run_times": ["r²SCAN relaxation in VASP, with core levels and a triplet's single point (215 atoms): 7,877 s on 16 vCPUs (Intel Xeon).", "r²SCAN relaxation of the perfect cell in VASP, with core levels (216 atoms): 5,455 s on 16 vCPUs (Intel Xeon).", "r²SCAN single point in VASP, and its Bader charges in critic2, 2 runs (215 to 216 atoms): 3,715 to 4,642 s each on 16 vCPUs (AMD EPYC).", "r²SCAN single points without a core hole and with each, in VASP, from a semilocal warm-up, 4 runs (215 to 216 atoms): 3,869 to 23,378 s each on 16 vCPUs (AMD EPYC).", "HSE06 single point without a core hole, in VASP, from a semilocal warm-up, 4 runs (215 to 216 atoms): 12,891 to 18,320 s each on 16 vCPUs (AMD EPYC, Intel Xeon).", "HSE06 single point with a core hole, in VASP, from a semilocal warm-up, 4 runs (215 to 216 atoms): 15,067 to 23,095 s each on 16 vCPUs (AMD EPYC, Intel Xeon).", "PBEsol single points without a core hole and with each, in VASP, from a semilocal warm-up, 4 runs (215 to 216 atoms): 2,411 to 7,331 s each on 16 vCPUs (AMD EPYC).", "PBEsol single point without a core hole, in VASP, from a semilocal warm-up (216 atoms): 2,911 s on 16 vCPUs (AMD EPYC)."]}